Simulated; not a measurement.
{"formula": "La2RuIr3P4", "space_group": "P-4m2", "property": "orbital make-up of the electronic states", "method": {"name": "r²SCAN, with Löwdin's projections of the states", "program": "our DFT code", "known_error": "In our tests on 61 crystals, our DFT code and VASP agreed within 0.05 eV on a centre and 1 point on a share nine times in ten, but another choice of orbitals often changes a share by 10 to 60% of itself, and typically moves a centre by 0.1 eV, or by 0.3 for an early metal's d and 0.7 for a metal's p."}, "notes": ["Our DFT code projects the states on free atoms' orbitals, made orthogonal by Löwdin's method, and our own script averages over energy, so counts and shares are approximate.", "A shell's centre is the mean energy of the middle 80% of its filled states, over all its element's atoms, and its marks are the means around their 10% and 90% points. Its count includes its share of the bonds, so a formally empty shell has one too.", "Energies are from the Fermi level, and states are counted down to −12 eV, or −17 for La 5d and P 3p. A shell may have gaps between its marks, so its centre is a mean and needn't be a level. Weight in a distant band can pull a mark far out, and the centre too.", "Densities of states are of both spins, and are converged to about 5%, except beside narrow peaks and in dips. Those at the Fermi level are averaged over about 0.1 eV, so beside a steep edge they take in its tail.", "The rest of the states lies in shells that aren't named, such as most elements' outer s, or in no orbital, as between the atoms. Most metals' empty p shells aren't projected on, so their neighbours' counts and shares take in part of that weight.", "The d shell of La is wide enough to take in part of the neighbours' states, so its weight in the filled states and at the Fermi level can be too high.", "The f shell of La is empty in the free atom, so its count is mixed in from other states, and its weight in the filled states and at the Fermi level depends much on the projection.", "These states are calculated without spin–orbit coupling, which would split Ir 5d."], "values": {"filled_shells": {"La 5d": {"electrons_per_atom": 2.3, "centre_eV": -3.29, "lower_mark_eV": null, "upper_mark_eV": -0.6}, "La 4f": {"electrons_per_atom": 0.2, "centre_eV": -2.27, "lower_mark_eV": -6.0, "upper_mark_eV": -0.4}, "Ru 4d": {"electrons_per_atom": 7.4, "centre_eV": -2.77, "lower_mark_eV": -5.6, "upper_mark_eV": -1.0}, "Ir 5d": {"electrons_per_atom": 7.9, "centre_eV": -3.66, "lower_mark_eV": -6.3, "upper_mark_eV": -1.5}, "P 3p": {"electrons_per_atom": 3.4, "centre_eV": -5.02, "lower_mark_eV": -7.5, "upper_mark_eV": -1.4}}, "states_at_the_fermi_level_per_eV_per_atom": 0.39, "mean_states_per_eV_per_atom_in_ranges_from_the_fermi_level": {"−1.5 to 0 eV": 0.51, "−0.3 to 0 eV": 0.33, "0 to 0.3 eV": 0.4, "0 to 1.5 eV": 0.4}, "shares_at_the_fermi_level_percent": {"La 5d": 27, "P 3p": 22, "Ir 5d": 21, "Ru 4d": 14, "La 4f": 5, "the rest": 11}, "states_at_the_fermi_level_per_eV_per_atom_of_its_element": {"La 5d": 0.53, "La 4f": 0.088, "Ru 4d": 0.53, "Ir 5d": 0.27, "P 3p": 0.21}}, "structure": {"cell": {"a": 4.215, "c": 9.563}, "sites": [["La", "2g", 0, 0.5, 0.2603], ["Ru", "1a", 0, 0, 0], ["Ir", "1b", 0.5, 0.5, 0], ["Ir", "2g", 0, 0.5, 0.6111], ["P", "1c", 0.5, 0.5, 0.5], ["P", "1d", 0, 0, 0.5], ["P", "2g", 0, 0.5, 0.8692]], "relaxed_in": "r²SCAN", "starting_structure": "a calculated one from the Alexandria database"}, "ground_state": {"method": "r²SCAN", "program": "our DFT code", "energy_above_hull_meV_per_atom": 0, "magnetic_order": "none"}, "notes_on_the_results": {"notes": ["Part of La 5d lies far down, among the s bands, which pull its lower mark down to −9.9 eV, so that isn't given as a value.", "Within 1.5 eV of the Fermi level the density of states, per eV and atom and averaged over about 0.1 eV, is highest (0.82) at the lower end of that range. Within 1.5 eV of the Fermi level it is lowest (0.28) at +1.30 eV."]}, "run_times": {"this_property": ["Our DFT code, r²SCAN single point with density of states (10 atoms, 324 k-points, 1,792-point k-mesh for the density of states): 27 s on 16 vCPUs (AMD EPYC)."]}}